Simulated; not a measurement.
{"formula": "Ag2Ga2TeS3", "space_group": "C2", "property": "point defect", "of": {"defect": "Te vacancy"}, "method": {"name": "HSE06 supercell at one k-point, with the atoms held where r²SCAN left them after a search in PBEsol, and corrected for its size", "program": "VASP 6.6.1, with our DFT code for the band gap and the permittivities, and pydefect 0.10.1 for the correction", "known_error": "Seven anion vacancies' levels were 0.5 eV from measured ones on average."}, "notes": ["Charges from +2 to −2 were calculated, in a supercell of 48 atoms whose images lie 10.7 Å apart. There, at one mean-value k-point, away from Γ, VASP relaxed 14 defect structures with PBEsol, and then, with r²SCAN, the best at each charge that the defect held. A relaxation stops, often at its first step in the second functional, once it is predicted to gain under 4 meV more in the first or 8 meV in the second, and that gain is counted. One that runs out of steps may have up to 50 meV left. The size correction (after Kumagai and Oba) uses a static permittivity of 9.7 to 10.4 by axis.", "Only the nearest neighbours are listed, so longer bonds may be left out.", "The remaining notes are on the crystal's structure and ground state.", "r²SCAN puts Cu's and Ag's filled d levels too high, so such a compound's gap is typically 0.6 to 1.1 eV too narrow, and can close."], "caution": "Some of these results are doubtful; see the notes after them.", "structure": {"cell": {"a": 12.124, "b": 5.797, "c": 6.044, "beta": 117.53}, "sites": [["Ag", "4c", 0.143, 0, 0.8735], ["Ga", "4c", 0.1292, 0.4557, 0.3928], ["Te", "2a", 0, 0.703, 0], ["S", "2b", 0, 0.2462, 0.5], ["S", "4c", 0.2492, 0.7123, 0.7033]], "relaxed_in": "r²SCAN", "starting_structure": "a calculated one, made by putting other elements into a structure from the Materials Project or the Crystallography Open Database and relaxing it with the learned potential PET-OMat"}, "values": {"host_band_gap_eV": 1.92, "stable_charges": [2, 0, -1, -2], "transition_levels": [{"charges": "+2/0", "above_valence_band_eV": 0.99, "below_conduction_band_eV": 0.92}, {"charges": "0/-1", "above_valence_band_eV": 1.25, "below_conduction_band_eV": 0.67}, {"charges": "-1/-2", "above_valence_band_eV": 1.67, "below_conduction_band_eV": 0.25}]}, "ground_state": {"method": "r²SCAN", "program": "our DFT code", "energy_above_hull_meV_per_atom": 25, "magnetic_order": "none"}, "notes_on_the_results": {"notes": ["VASP then ran HSE06 on five of the defect's structures and on the perfect cell, with the atoms held. Those are the states that were stable in r²SCAN or might become so, and the hybrid hasn't tested any other charge. The valence-band top is the perfect cell's highest level, moved by r²SCAN's step from its k-point to the true top, and the gap of 1.9 eV is HSE06's by our DFT code. These values leave out spin–orbit coupling, which narrows the ground state's gap by 0.02 eV.", "As the Fermi level rises through the gap, the defect's charge goes from +2 to 0, then −1, then −2. (+2/0) lies 0.99 eV above the valence-band top and 0.92 eV below the conduction-band bottom. It takes more than one electron at once (negative U), and there the charge +1 lies 0.60 eV higher. (0/−1) lies 1.25 eV above the valence-band top and 0.67 eV below the conduction-band bottom. (−1/−2) lies 1.67 eV above the valence-band top and 0.25 eV below the conduction-band bottom.", "Counting from the valence-band top, the study from r²SCAN's energies, in the same gap, has (+2/0) at 0.76 eV; (0/−1) at 1.23 eV; (−1/−2) at 1.65 eV.", "At a charge of +2, its 2 nearest Ga (at first 2.59 Å away) move about 0.7 Å outwards, and its 2 nearest Ag (at first 2.79 Å away) move about 0.4 Å outwards. At a charge of 0, one Ag atom nearby moves 1.8 Å towards the site, and then has 1 S at 2.63 Å, 2 Ag at 2.70 to 3.01 Å and 2 Ga at 2.78 Å, while one other Ag atom moves 1.8 Å towards the site. At a charge of −1, with one unpaired electron and 38% of the atoms' spin on two Ga, one Ag atom nearby moves 1.7 Å towards the site, and then has 2 Ga at 2.67 to 2.87 Å, 2 S at 2.68 to 3.14 Å and 2 Ag at 2.73 to 3.01 Å, while one other Ag atom moves 1.7 Å towards the site. At a charge of −2, one Ag atom nearby moves 1.7 Å towards the site, and then has 2 Ga at 2.60 to 2.86 Å, 2 S at 2.70 to 3.15 Å and 2 Ag at 2.75 to 3.01 Å, while one other Ag atom moves 1.7 Å towards the site.", "That near the conduction-band bottom, and at so high a charge, (−1/−2) may not lie in the gap at all, given the error of the correction for the cell's size."]}, "run_times": {"this_property": ["Our DFT code, r²SCAN single point (8 atoms, 60 k-points): 7 s on 4 vCPUs (Intel Xeon).", "Our DFT code, HSE06 single point with band energies (8 atoms, 75 k-points, bands at 3 k-points): 1.9 min on 16 vCPUs (Intel Xeon).", "Our DFT code, r²SCAN single point with band energies (8 atoms, 5×5×5 k-mesh, bands at 4 k-points): 16 s on 4 vCPUs (Intel Xeon).", "Our DFT code, r²SCAN DFPT Γ-point phonons, permittivity and Born charges with their ground state (8 atoms, 120 k-points, 8×8×8 k-mesh for the density and further k-points of its own for the field's response): 99 s on 16 vCPUs (AMD EPYC).", "pydefect, finite-size charge corrections, 22 runs: 1 to 3 s each on 4 vCPUs, summing to 49 s.", "Its runs, timed or not, include those on the perfect crystal, and the semilocal search for the defect's structures."]}}